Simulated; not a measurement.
{"formula": "TlBr", "space_group": "Fm-3m", "property": "band gap", "method": {"name": "HSE06, without phonons or spin–orbit coupling, but for the values that name the coupling", "program": "dft", "known_error": "In our tests on ten halides of Tl or Pb, HSE06 without spin–orbit coupling missed the measured gap by 0.3 eV on average, either way."}, "notes": ["The change that spin–orbit coupling makes to the gap is from HSE06 made self-consistent with it.", "In our tests on five halides of Tl or Pb, HSE06's gap with the coupling was 0.4 to 1.0 eV narrower than the measured one.", "The remaining notes are on the crystal's structure and ground state.", "A real form can lie above another if it is made at high pressure or temperature. DFT can also misrank two forms, as r²SCAN puts rutile above anatase, and hcp Co above bcc."], "structure": {"cell": {"a": 6.602}, "sites": [["Tl", "4a", 0, 0, 0], ["Br", "4b", 0.5, 0.5, 0.5]], "relaxed_in": "r²SCAN+rVV10", "starting_structure": "a calculated one from the Materials Project"}, "values": {"band_gap_eV": 2.71, "gap_type": "direct", "valence_top_at": "L", "conduction_bottom_at": "L", "least_direct_gap_eV": 2.71, "band_gap_with_spin_orbit_eV": 2.47, "least_direct_gap_with_spin_orbit_eV": 2.47}, "measured": ["Measured on TlBr (Pm-3m): band gap 2.68 eV.", "Measured on TlBr (CsCl structure, Pm-3m): band gap 2.66 eV (4.2 K, indirect, X6+ to R6-).", "Measured on TlBr (CsCl type, Pm-3m): band gap 2.68 eV (indirect).", "Measured on TlBr (Pm-3m): smallest direct gap 3.05 eV (optical).", "Measured on TlBr (Pm-3m): smallest direct gap 3.02 eV."], "ground_state": {"method": "r²SCAN+rVV10", "program": "dft", "energy_above_hull_meV_per_atom": 34, "band_gap_eV": 2.29, "band_gap_with_spin_orbit_eV": 2.05, "magnetic_order": "none"}, "notes_on_the_results": {"notes": ["The remaining notes are on the crystal's structure and ground state.", "The crystal lies 34 meV per atom above another structure of this formula, a measured one (COD 9008825) in space group Pm-3m."]}, "run_times": {"this_property": ["HSE06 single point with band energies (2 atoms, 5×5×5 k-mesh, bands at 1 k-point): 5 s on 16 vCPUs (AMD EPYC).", "HSE06 single point (2 atoms, 4×4×4 k-mesh): 5 s on 16 vCPUs (AMD EPYC).", "HSE06+SOC single point (2 atoms, 4×4×4 k-mesh): 8 s on 16 vCPUs (AMD EPYC).", "Together these used 4.8 vCPU-minutes."]}}